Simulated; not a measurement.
{"formula": "ZrRh3B", "space_group": "Pm-3m", "property": "surface energy and work function", "of": {"face": "(1 0 0)", "termination": "half a plane of ZrRh, with Rh2B at 2.05 Å beneath it as cut"}, "method": {"name": "r²SCAN on a slab", "program": "dft", "known_error": "In our r²SCAN tests, work functions were 0.2 eV too low on average and up to 0.7 (37 faces of 16 crystals), and five elements' mean surface energies within 21% of measurement; compounds' are untested."}, "notes": ["The surface stress is rough: in our test on one face of a metal, it went from 0.8 to 1.9 N/m with the mesh and the thickness.", "The cut leaves half of one plane on each side, and a face that ends in a whole plane can have very different values.", "The cut breaks 35.5 Zr–Rh (2.91 Å), 23.7 Rh–Rh (2.91 Å) and 5.9 Rh–B (2.06 Å) bonds per nm², for the two new faces together.", "The slab is bare and stoichiometric. A learned potential (PET-OMat) chose its cut and starting positions, from which r²SCAN relaxed it. A reconstruction may have been missed, and no other thickness was tried."], "structure": {"cell": {"a": 4.11}, "sites": [["Zr", "1a", 0, 0, 0], ["Rh", "3c", 0, 0.5, 0.5], ["B", "1b", 0.5, 0.5, 0.5]], "relaxed_in": "r²SCAN", "starting_structure": "a calculated one from the Materials Project", "slab": {"atoms": 40, "thickness_A": 16.4, "surface_cell": {"a": 4.11, "b": 8.22, "gamma": 90.0}}}, "values": {"surface_energy_J_per_m2": 2.29, "work_function_eV": 3.66, "tensile_surface_stress_averaged_over_directions_N_per_m": 3.0, "outer_atoms_move_out_from_slab_middle_A": {"Zr": -0.41, "Rh": 0.13}}, "ground_state": {"method": "r²SCAN", "program": "dft", "energy_above_hull_meV_per_atom": 36, "magnetic_order": "none"}, "notes_on_the_results": {"notes": ["Another cut of this face gives 2.24 J/m², as the mean of its two sides."]}, "run_times": {"this_property": ["The learned potential PET-OMat, first guess at the structure, which DFT may not use (5 atoms): 10 s on 4 vCPUs (AMD EPYC).", "The learned potential PET-OMat, screening and relaxations of candidate slabs, 3 runs (at most 112 atoms): from 40 s (1 face) to 2.2 min (7 faces) on 16 vCPUs (AMD EPYC), summing to 4.0 min.", "r²SCAN relaxation in a fixed cell, 2 runs (cell with vacuum): 33 s (20 atoms, 81 k-points, 6 steps) and 2.9 min (40 atoms, 45 k-points, 5 steps) on 4 vCPUs.", "r²SCAN relaxation in a fixed cell, 2 runs (cell with vacuum, 7 steps): 79 s (50 atoms, 35 k-points) and 83 s (60 atoms, 28 k-points) on 16 vCPUs.", "r²SCAN single point, 4 runs: from 20 s (20 atoms, 196 k-points, cell with vacuum) to 1.7 min (60 atoms, 60 k-points, cell with vacuum) on 16 vCPUs (AMD EPYC), summing to 3.9 min.", "r²SCAN single point, 3 runs: from 10 s (5 atoms, 3,136 k-points) to 1.7 min (10 atoms, 1,610 k-points) on 4 vCPUs, summing to 2.4 min.", "r²SCAN single point (50 atoms, 70 k-points, cell with vacuum): 4 s on one H100 GPU.", "r²SCAN relaxation in a fixed cell, 2 runs (cell with vacuum): 27 s (30 atoms, 49 k-points, 5 steps) and 44 s (25 atoms, 63 k-points, 6 steps) on 16 vCPUs (AMD EPYC).", "r²SCAN single point, 2 runs (cell with vacuum): 28 s (30 atoms, 100 k-points) and 50 s (25 atoms, 140 k-points) on 16 vCPUs (AMD EPYC).", "r²SCAN single point, 2 runs (5 atoms): 28 s (2,800 k-points) and 34 s (3,220 k-points) on 4 vCPUs (AMD EPYC).", "Together these used 4.0 vCPU-hours and 4 s of an H100.", "These runs were for 6 cuts of its faces together."]}}